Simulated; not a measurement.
{"formula": "CoSi", "space_group": "C2/m", "property": "magnetic moments under pressure", "method": {"name": "r²SCAN, from cells of slightly less and more volume with the shape and atoms relaxed, at 0 K", "program": "dft", "known_error": "In our tests of r²SCAN on three strongly magnetic metals, the net moment's fall with pressure was within 12% of the measured one in two of them, but three times too small in YFe₂, and in 29 crystals whose d ln m/d ln V was 1 or more, another meta-GGA found no magnetic order in half, and typically differed by a factor of two in the rest."}, "notes": ["The remaining notes are on the crystal's structure and ground state.", "r²SCAN puts the magnetic metals Cr, Fe and Co too low in energy beside many of their compounds, so one that has been made can seem unstable, most of all where that element is among its competing phases."], "caution": "The crystal's structure or ground state is in some doubt; see the notes after the results.", "structure": {"cell": {"a": 8.143, "b": 2.737, "c": 3.926, "beta": 104.47}, "sites": [["Co", "4i", 0.1148, 0, 0.3047], ["Si", "4i", 0.3783, 0, 0.1848]], "relaxed_in": "r²SCAN", "starting_structure": "a calculated one from the Alexandria database"}, "values": {"log_moment_slope_with_log_volume": 2.87, "hydrostatic_bulk_modulus_GPa": 228}, "measured": ["Measured on CoSi (P213): bulk modulus 207 GPa."], "ground_state": {"method": "r²SCAN", "program": "dft", "energy_above_hull_meV_per_atom": 90, "magnetic_order": "antiferromagnetic"}, "notes_on_the_results": {"notes": ["With 2% less and more volume (steps of 0.02 in ln V), and the shape and atoms relaxed, in the same magnetic order, the pressure changes by +4.79 and −4.34 GPa, which is a bulk modulus of 228 GPa. Each 1% of volume changes a by 0.24%, b by 0.43% and c by 0.31%, and the angles too.", "The integral of the spin density's size, which is 0.26 μB per atom, changes by −5.58% when squeezed and by +5.90% when stretched, so d ln m/d ln V is 2.87.", "The remaining notes are on the crystal's structure and ground state.", "The crystal lies 90 meV per atom above another structure of this formula, a measured one (COD 1010036) in space group P2_13.", "DFT often gives a metal weak moments that the real one lacks, so this one's may not be real."]}, "run_times": {"this_property": ["r²SCAN relaxation in a fixed cell, 9 runs (8 atoms, 990 k-points, spin-polarised): from 16 s (2 steps) to 35 s (3 steps) on 16 vCPUs (Intel Xeon), summing to 3.5 min."]}}